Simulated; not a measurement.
{"formula": "LaPdAuSn", "space_group": "P-6m2", "property": "electric field gradients and quadrupole couplings", "method": {"name": "r²SCAN", "program": "our DFT code", "known_error": "These runs use's own PAW data, which differ from the ground state's."}, "notes": ["The gradients are for atoms at rest. Vzz is the tensor's principal value of largest size. A coupling is the size of eQVzz/h, for the isotope's tabulated quadrupole moment Q (Stone, IAEA, INDC(NDS)-0833, 2021). A site's number counts its element's sites in the structure's order.", "Spin–orbit coupling is left out, which can move the gradients at and beside Au and Sn. In our tests it moved some heavy elements' by next to nothing, and Bi's in Bi₂Se₃ by over half."], "caution": "Some of these results are doubtful; see the notes after them.", "structure": {"cell": {"a": 4.751, "c": 9.47}, "sites": [["La", "1a", 0, 0, 0], ["La", "1d", "1/3", "2/3", 0.5], ["Pd", "2g", 0, 0, 0.313], ["Au", "2h", "1/3", "2/3", 0.158], ["Sn", "2i", "2/3", "1/3", 0.282]], "relaxed_in": "r²SCAN", "starting_structure": "a calculated one from the Open Quantum Materials Database"}, "values": {"sites": {"La1": {"Vzz_1e21_V_per_m2": -0.17, "asymmetry": 0.0, "isotope": "139La", "quadrupole_coupling_size_MHz": 0.847, "highest_NQR_line_MHz": 0.181}, "La2": {"Vzz_1e21_V_per_m2": -7.0, "asymmetry": 0.0, "isotope": "139La", "quadrupole_coupling_size_MHz": 34.9, "highest_NQR_line_MHz": 7.47}, "Pd": {"Vzz_1e21_V_per_m2": 12.0, "asymmetry": 0.0, "isotope": "105Pd", "quadrupole_coupling_size_MHz": 191, "highest_NQR_line_MHz": 57.3}, "Au": {"Vzz_1e21_V_per_m2": -7.85, "asymmetry": 0.0, "Vzz_axis": "along c (along its bonds to Au and La)", "isotope": "197Au", "quadrupole_coupling_size_MHz": 104, "highest_NQR_line_MHz": 51.9}, "Sn": {"Vzz_1e21_V_per_m2": 11.4, "asymmetry": 0.0}}}, "ground_state": {"method": "r²SCAN", "program": "our DFT code", "energy_above_hull_meV_per_atom": 57, "magnetic_order": "none"}, "notes_on_the_results": {"notes": ["By Löwdin's projections in our DFT code, Au's d orbitals hold 9.61 electrons, and dxy + dx²−y² − (dxz + dyz)/2 − dz² is −0.01, with z along the axis of Vzz. These counts move charge from anions to cations, so they compare only between sites with like neighbours, and to about 0.03 electron. A positive imbalance makes Vzz more positive, but uneven p orbitals, which aren't counted, often outweigh it.", "The gradient at Pd is what is left of large parts that cancel. In our repeats of gradients over 0.3 × 10²¹ V/m² that passed our other checks, our DFT code's and VASP's sizes differed by over a quarter at 3 of 36 sites of Pd.", "The gradient at Au is less sure than the known error says. Those of linear gold(I) were 11 to 38% too small, and those of square-planar gold(III) up to 1.9 mm/s off, most of all where the measured one is near zero.", "At La1, La2, Pd and Sn, a coarser mesh of k-points may change the gradient by up to a quarter, or by 0.04 × 10²¹ V/m² where it is small."]}, "run_times": {"this_property": ["Our DFT code, r²SCAN single point with electric field gradients (8 atoms, 2,601 k-points): 3.1 min on 4 vCPUs (Intel Xeon).", "Our DFT code, r²SCAN single point with electric field gradients on a coarser k-mesh as a check (8 atoms, 1,372 k-points): 44 s on 4 vCPUs (Intel Xeon).", "Our DFT code, r²SCAN single point (8 atoms, 726 k-points): 57 s on 4 vCPUs (Intel Xeon).", "Together these used 19 vCPU-minutes."]}}